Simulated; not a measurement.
{"formula": "KLaHgBr6", "space_group": "P-31c", "property": "electric field gradients and quadrupole couplings", "method": {"name": "r²SCAN+rVV10", "program": "dft", "known_error": "These runs use's own PAW data, which differ from the ground state's."}, "notes": ["The gradients are for atoms at rest. Vzz is the tensor's principal value of largest size. A coupling is the size of eQVzz/h, for the isotope's tabulated quadrupole moment Q (Stone, IAEA, INDC(NDS)-0833, 2021).", "Spin–orbit coupling is left out, which can move the gradients at and beside Hg. In our tests it moved some heavy elements' by next to nothing, and Bi's in Bi₂Se₃ by over half.", "We haven't compared a gradient at Hg with measurement, so the known error doesn't cover it.", "The remaining notes are on the crystal's structure and ground state.", "The gap of a halide in r²SCAN+rVV10 is typically 25 to 35% too narrow, by our tests."], "values": {"sites": {"K": {"Vzz_1e21_V_per_m2": 0.018, "asymmetry": 0.0, "isotope": "39K", "quadrupole_coupling_size_MHz": 0.026, "highest_NQR_line_MHz": 0.013}, "La": {"Vzz_1e21_V_per_m2": 0.78, "asymmetry": 0.0, "isotope": "139La", "quadrupole_coupling_size_MHz": 3.9, "highest_NQR_line_MHz": 0.835}, "Hg": {"Vzz_1e21_V_per_m2": -1.69, "asymmetry": 0.0, "Vzz_axis": "along c", "isotope": "201Hg", "quadrupole_coupling_size_MHz": 15.8, "highest_NQR_line_MHz": 7.89}, "Br": {"Vzz_1e21_V_per_m2": 15.0, "asymmetry": 0.72, "isotope": "79Br", "quadrupole_coupling_size_MHz": 112, "highest_NQR_line_MHz": 60.6}}}, "structure": {"cell": {"a": 7.378, "c": 13.822}, "sites": [["K", "2b", 0, 0, 0], ["La", "2c", "1/3", "2/3", 0.25], ["Hg", "2d", "2/3", "1/3", 0.25], ["Br", "12i", 0.0131, 0.3718, 0.6289]], "relaxed_in": "r²SCAN+rVV10", "starting_structure": "a calculated one from the Alexandria database"}, "ground_state": {"method": "r²SCAN+rVV10", "program": "dft", "energy_above_hull_meV_per_atom": 85, "magnetic_order": "none"}, "run_times": {"this_property": ["r²SCAN+rVV10 single point with electric field gradients (18 atoms, 75 k-points): 37 s on 4 vCPUs (Intel Xeon)."]}}